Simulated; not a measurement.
{"formula": "Ba8In2Ge", "space_group": "C2/m", "property": "relaxed structure and formation energy", "method": {"name": "r²SCAN", "program": "dft", "known_error": "On alloys and other crystals with few anions or none in our tests, it missed measured formation enthalpies by 0.05 eV per atom and volumes by 1.5% on average. Its competing phases and elements may have used any of our builds. Put on one zero, their energies agreed within 0.13 meV per atom in nine of ten, but about one magnetic run in fifty ended in another state."}, "notes": ["A learned potential took the relaxation's first steps, and DFT finished it. No distortion of lower symmetry was looked for, except any that an order of spins or orbitals brings, so the crystal may be unstable against one.", "The hull is built from a list of measured and predicted phases of these elements, in the same method. Most of those were relaxed by a learned potential and then loosely by DFT, which in a few left the potential's cell as it was.", "The states at the Fermi level are averaged over about 0.1 eV.", "A label such as Ba1 counts that element's sites, in the structure's order.", "The formation energy is relative to bcc Ba, tetragonal In and diamond Ge.", "Our list of phases has no other structure of this formula, so none was compared."], "caution": "Some of these results are doubtful; see the notes after them.", "structure": {"cell": {"a": 21.249, "b": 5.99, "c": 8.266, "beta": 108.64}, "sites": [["Ba", "4i", 0.0964, 0, 0.4198], ["Ba", "4i", 0.1577, 0, 0.9492], ["Ba", "4i", 0.2904, 0, 0.7026], ["Ba", "4i", 0.4754, 0, 0.2032], ["In", "4i", 0.3188, 0, 0.3014], ["Ge", "2a", 0, 0, 0]], "relaxed_in": "r²SCAN", "before_relaxation": {"source": "a calculated one from the Alexandria database", "space_group": "C2/m", "cell": {"a": 21.202, "b": 6.015, "c": 8.327, "beta": 108.58}, "sites": [["Ba", "4i", 0.0949, 0, 0.4235], ["Ba", "4i", 0.1584, 0, 0.9509], ["Ba", "4i", 0.2926, 0, 0.6993], ["Ba", "4i", 0.4741, 0, 0.2032], ["In", "4i", 0.318, 0, 0.2995], ["Ge", "2a", 0, 0, 0]]}}, "values": {"formation_energy_eV_per_atom": -0.399, "energy_above_hull_meV_per_atom": 30, "cohesive_energy_eV_per_atom": 2.67, "band_gap_eV": 0.0, "states_at_fermi_level_per_eV_per_atom": 0.36, "unenhanced_sommerfeld_coefficient_mJ_per_K2_per_mol_of_atoms": 0.85, "density_g_per_cm3": 4.67, "volume_Å3_per_atom": 45.31, "magnetic_order": "ferromagnetic", "kind_of_order_is_decided_in_this_method": false, "net_moment_μB_per_formula_unit": 1.99, "dimensions_of_bonding": 3, "is_polar": false, "nearest_neighbours_Å": {"Ba–Ge": 3.42, "Ba–In": 3.56}, "neighbours": {"Ba1": "1 Ge at 3.42 Å, 2 In at 3.86 Å and 7 Ba at 3.98 to 4.48 Å", "Ba2": "1 Ge at 3.51 Å, 3 In (1 at 3.72 and 2 at 3.76 Å) and 7 Ba at 3.97 to 4.48 Å", "Ba3": "3 In (1 at 3.56 and 2 at 3.78 Å) and 8 Ba at 3.97 to 4.41 Å", "Ba4": "2 Ge at 3.55 Å, 1 In at 3.67 Å and 5 Ba (1 at 3.82, 2 at 3.98 and 2 at 4.03 Å)", "In": "9 Ba at 3.56 to 3.86 Å", "Ge": "8 Ba (2 at 3.42, 2 at 3.51 and 4 at 3.55 Å) [cube]"}, "lowest_mixture_of_other_formulas": [{"formula": "Ba28In11", "space_group": "Imm2", "share_of_atoms": 0.645, "formation_energy_eV_per_atom": -0.395, "structure_is_by_analogy": true}, {"formula": "Ba2Ge", "space_group": "Pnma", "share_of_atoms": 0.273, "formation_energy_eV_per_atom": -0.64, "structure_is_from": "the Materials Project"}, {"formula": "Ba", "share_of_atoms": 0.083}], "energy_above_that_mixture_meV_per_atom": 30}, "notes_on_the_results": {"notes": ["The magnetic order is undecided, since a rougher run with opposed spins, which are slight within the atomic spheres, ended near or below parallel spins and wasn't followed up. DFT often gives a metal weak moments that the real one lacks, so this one's may not be real."]}, "run_times": {"relaxation_and_ground_state": ["The learned potential PET-MAD, first guess at the structure, which DFT may not use (11 atoms): 13 s on 4 vCPUs (AMD EPYC).", "r²SCAN single point (11 atoms, 24 k-points, spin-polarised): 29 s on 4 vCPUs (AMD EPYC).", "r²SCAN single point, 9 runs (light settings): from 9 s (11 atoms, 120 k-points) to 73 s (11 atoms, 120 k-points, spin-polarised) on 16 vCPUs (AMD EPYC), summing to 4.1 min.", "r²SCAN relaxation, 6 runs: from 18 s (11 atoms, 80 k-points, 6 steps) to 2.3 min (22 atoms, 120 k-points, spin-polarised, 5 steps) on 16 vCPUs (AMD EPYC), summing to 5.1 min.", "r²SCAN single point with band energies, 3 runs (11 atoms, 240 k-points, spin-polarised): from 40 s (bands at 15 k-points) to 53 s (bands at 156 k-points) on 16 vCPUs (AMD EPYC), summing to 2.3 min.", "Together these used 3.1 vCPU-hours."]}}